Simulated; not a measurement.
{"formula": "CaLa14Mg", "space_group": "P4/mmm", "property": "magnetic ground state among collinear orders", "method": {"name": "r²SCAN", "program": "dft", "known_error": "On metals with no moment on V to Ni or in an f shell in our tests, it told rightly whether a magnet has a net moment or is an antiferromagnet in 4 of 7, gave moments to 7 of 18 that have no magnetic order, and made weak magnets' moments several times too large. Its competing phases and elements may have used any of our builds. Put on one zero, their energies agreed within 0.13 meV per atom in nine of ten, but about one magnetic run in fifty ended in another state."}, "notes": ["The moments are spins alone, and a site's is that within a sphere whose radius is about 0.4 of its atom's shortest bond.", "A label such as La4 counts that element's sites, in the structure's order."], "caution": "Some of these results are doubtful; see the notes after them.", "structure": {"cell": {"a": 7.505, "c": 10.752}, "sites": [["Ca", "1a", 0, 0, 0], ["La", "1b", 0, 0, 0.5], ["La", "1d", 0.5, 0.5, 0.5], ["La", "2e", 0, 0.5, 0.5], ["La", "2f", 0, 0.5, 0], ["La", "8r", 0.2556, 0.2556, 0.252], ["Mg", "1c", 0.5, 0.5, 0]], "relaxed_in": "r²SCAN", "starting_structure": "a calculated one from the Alexandria database"}, "values": {"magnetic_order": "antiferromagnetic", "kind_of_order_is_decided_in_this_method": true, "net_moment_μB_per_formula_unit": 0.0, "site_moments_μB": {"La4": [0.72, -0.72]}}, "ground_state": {"method": "r²SCAN", "program": "dft", "energy_above_hull_meV_per_atom": 17}, "notes_on_the_results": {"notes": ["By their coarse meshes of k-points, the list's energies can be several meV off.", "Spins are opposed in all of the La4–La4 pairs at 5.31 Å and in none at 7.50 Å. Only some starts reach its moments, and DFT often gives such a metal moments that the real one lacks, so this one's may not be real.", "This is the lowest state found from 15 collinear starts. The list's distances and energies, per magnetic atom, are from rougher runs with fewer k-points, on one structure close to the final one. With the two compared states relaxed and with the full k-points, this state lies 180 meV per magnetic atom below the state without moments. The atoms that count as magnetic here are 1/7 of the La."]}}